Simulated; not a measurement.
{"formula": "Y3AuGa3", "space_group": "C2/m", "property": "Bader charges", "method": {"name": "r²SCAN, with Bader's analysis of the density", "program": "our DFT code", "known_error": "In our tests on over 100 crystals, our DFT code's and VASP's mean charges of an element differed by 0.01 e in the median, and by about 0.3 e at most, in perchlorates, where our DFT code's match a calculation with all the electrons."}, "notes": ["Sites are numbered by element in the order of the structure's list, and are given only where an element's atoms differ by 0.05 e or more.", "A Bader charge is not an oxidation state: in a salt it's usually smaller, and in an alloy it also counts how the atoms share the space.", "Our own script averages the atoms' charges, and gives any maximum of the density on a bond between two like atoms of a non-metal or metalloid to those atoms.", "Electrons between the atoms, as in an electride, count as an atom's unless the density has a maximum there.", "The values leave out spin–orbit coupling."], "values": {"mean_charges_e": {"Y": 1.63, "Au": -1.59, "Ga": -1.1}, "charges_of_unlike_sites_e": {"Y1": 1.69, "Y2": 1.57, "Y3": 1.64, "Ga1": -0.33, "Ga2": -1.58, "Ga3": -1.4}, "mean_basin_volumes_Å3": {"Y": 17.2, "Au": 28.0, "Ga": 26.0}}, "structure": {"cell": {"a": 10.675, "b": 4.394, "c": 14.291, "beta": 110.1}, "sites": [["Y", "4i", 0.0399, 0, 0.3814], ["Y", "4i", 0.1038, 0, 0.9243], ["Y", "4i", 0.2393, 0, 0.2269], ["Au", "4i", 0.2496, 0, 0.6136], ["Ga", "4i", 0.3713, 0, 0.4598], ["Ga", "4i", 0.3909, 0, 0.9251], ["Ga", "4i", 0.4736, 0, 0.7735]], "relaxed_in": "r²SCAN", "starting_structure": "a calculated one from the Alexandria database"}, "ground_state": {"method": "r²SCAN", "program": "our DFT code", "energy_above_hull_meV_per_atom": 14, "magnetic_order": "none"}, "run_times": {"this_property": ["Our DFT code, r²SCAN single point with Bader charges (14 atoms, 288 k-points): 25 s on 16 vCPUs (AMD EPYC)."]}}